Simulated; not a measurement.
{"formula": "Na2InUBr8", "space_group": "P2/m", "property": "refractive index and optical absorption", "method": {"name": "r²SCAN+U by independent particles, moved to HSE06's gap, without excitons, local fields, phonons or spin–orbit coupling", "program": "dft", "known_error": "We have no test on magnets, and in our tests on 54 other crystals with direct gaps over 1.2 eV, it missed the refractive index measured below the gap by 3% on average."}, "notes": ["In a magnet one shift for all transitions is crude, and those within an ion's own shell, which colour many such crystals, are missing. With uranium, spin–orbit coupling could lower the edge by anything from almost nothing to about 1.2 eV, and no value from this spectrum is corrected for that. If p, d or f levels of uranium form a band edge, spin–orbit coupling mixes them, which can brighten a weak or forbidden transition, though not one that parity forbids, and can shrink the spread between polarisations. r²SCAN+U misplaces the f levels of uranium, so the transitions from or to them are unreliable.", "Spin–orbit coupling, which is left out, splits a partly filled f shell, and may change the gap and this spectrum markedly.", "The onsets share the error of HSE06's gap. We have no test on such magnets, and in our tests on four magnetic dioxides of actinides HSE06 missed the measured gap by 0.3 eV on average.", "The remaining notes are on the crystal's structure and ground state.", "The ground state's moments on uranium are the spins alone, without the orbital moments that spin–orbit coupling brings. The real moments on uranium, and their order, may be quite different, or they may vanish.", "The ground state's two gaps alone don't show whether spin–orbit coupling has inverted the bands.", "In our tests on UO₂, CeO₂ and CeF₃, the gap in r²SCAN+U was about 1 to 3 eV too narrow (against the measured gaps in Chen and Kaltsoyannis, J. Phys. Chem. C 126, 11426, 2022; Lukens et al., Chemical Science, 2023; and Itoh et al., Journal of Luminescence, 2009).", "With spin–orbit coupling a gap in r²SCAN+U is usually too narrow, unless the bands are inverted, so it needn't be nearer the real one than the gap without.", "r²SCAN+U can choose the wrong magnetic order, or give one to a crystal that really has none."], "caution": "Some of these results are doubtful; see the notes after them.", "values": {"refractive_index_at_long_wavelengths": 1.89, "electronic_permittivity": 3.56, "refractive_index_at_589_nm": 1.88, "refractive_index_at_589_nm_by_polarisation": {"along b": 1.84, "at 36° from a": 1.86, "at 39° from c": 1.94}, "birefringence_at_long_wavelengths": 0.107, "birefringence_at_589_nm": 0.1, "abbe_number": null, "onset_of_direct_absorption_at_1_per_μm_eV": 1.29, "onset_above_band_gap_eV": 0.13, "onset_of_direct_absorption_at_10_per_μm_eV": 3.58, "direct_absorption_at_589_nm_per_μm": 0.02, "efficiency_of_an_ideal_solar_cell_0.5_μm_thick_by_direct_absorption_percent": 13.3}, "structure": {"cell": {"a": 6.651, "b": 8.572, "c": 6.898, "beta": 93.34}, "sites": [["Na", "2i", 0, 0.2427, 0], ["In", "1g", 0.5, 0, 0.5], ["U", "1h", 0.5, 0.5, 0.5], ["Br", "2m", 0.2624, 0, 0.1812], ["Br", "2n", 0.2384, 0.5, 0.1557], ["Br", "4o", 0.2705, 0.2331, 0.652]], "relaxed_in": "r²SCAN+U (U = 1 eV on uranium)", "starting_structure": "a calculated one from the Alexandria database"}, "ground_state": {"method": "r²SCAN+U", "program": "dft", "energy_above_hull_meV_per_atom": 49, "magnetic_order": "ferromagnetic", "kind_of_order_is_decided_in_this_method": false}, "notes_on_the_results": {"notes": ["Every transition is moved up by 0.52 eV, which makes the least direct gap 1.15 eV, as in HSE06. That is also its band gap.", "The transition across r²SCAN+U's least direct gap, at Γ, is weak: its Kane energy 2|p|²/m is 0.06 eV, as a mean over polarisations. That is summed over the 2 transitions within about 0.03 eV of the lowest. The first transition at that point whose mean Kane energy is 1 eV or more lies 2.26 eV higher.", "Some polarisation reaches 1 per μm at 1.25 eV, but from 1.80 to 3.18 eV none does, and only at 3.34 eV do they all. The first polarisation lies along b and the last at 38° from c, 90° apart. In between, the strongest absorption falls back to 0.00 per μm, at 2.24 eV.", "Up to 8 eV, the mean ε₂, smoothed by 0.1 eV, has peaks of 0.55 at 1.5 eV, 1.4 at 3.7 eV, 0.90 at 4.6 eV and 3.4 at 6.1 eV.", "Light of 589 nm lies above the direct gap, so the index there is the real part of a complex one, which we haven't tested and which can change fast with the wavelength. The mean index rises by 0.0916 from 656 to 486 nm, for an Abbe number of 9.6, which doesn't count, since the crystal absorbs at or near those wavelengths.", "Sunlight (AM1.5G) offers 42.3 mA/cm² above the band gap of 1.15 eV, of which a film 500 nm thick on a mirror, with no reflection at its front, absorbs 17.3. With only the radiative loss of a perfect absorber with that gap, a film's efficiency would be 13.3%.", "A weaker band lies below the main absorption, and the onset at 1 per μm may be either's.", "The remaining notes are on the crystal's structure and ground state.", "The crystal's relaxation moved far from the starting structure.", "The magnetic order is undecided, since the lowest states are too close to rank with confidence."]}, "run_times": {"this_property": ["HSE06 single point with band energies, 2 runs (12 atoms, 24 k-points, bands at 6 k-points, spin-polarised): 5.8 min each on 16 vCPUs (Intel Xeon).", "PBEsol+U single point, 2 runs (12 atoms, 8 k-points, spin-polarised): 16 s to 1.8 min each on 4 vCPUs (Intel Xeon).", "PBEsol+U search for the lowest filling of the orbitals (12 atoms, 8 k-points, spin-polarised, light settings): 59 s on 4 vCPUs (Intel Xeon).", "r²SCAN+U single point with independent-particle optics, 2 runs (12 atoms, 96 k-points, spin-polarised): 85 s (1 k-point for the optics, 32 empty bands) and 7.0 min (80 empty bands, k·p interpolation between the k-points) on 16 vCPUs (Intel Xeon).", "Together these used 5.5 vCPU-hours."]}}